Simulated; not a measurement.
{"material": "amorphous SiO₂/largely crystalline HfO₂ with an oxide layer of 75% Dy and 25% Sc", "family": "dipole layers between amorphous silica and largely crystalline hafnia", "design": {"dopant": "Sc", "codopant": "Dy", "share": 75}, "added_cations_1e14_per_cm2": {"Dy": 5.44, "Sc": 1.81}, "method": "Learned potentials made this structure. NEP89 quenched the two films, and PET-MAD relaxed them, and then, with every mass set to 25 u, melted the middle of the stack at 5000 K, held it at 3200 K for 4.5 ps, cooled it to 1400 K in 9 ps and then to 100 K, and relaxed it. r²SCAN in our DFT code at 500 eV (PAW, Γ point, dipole correction) then relaxed it for up to 12 steps, towards 0.12 eV/Å. Atoms tagged 0 stayed where the potentials put them, and those tagged 2 moved as one body. The undoped stacks' and crystalline oxides' values were calculated beforehand in our DFT code, with the same PAW files. A threshold shift is the vacuum step of a blank, which is the same stack with a layer of HfO₂, less this stack's. The learned potential is poor for open 4f shells, so it melted Y in place of Dy, and only the DFT relaxation tells the two apart. There Dy is trivalent, with its 4f electrons held in the core, so their levels are left out of the gap.", "check_against_measurements": "This method missed its check: for six elements, differences between mean shifts were 0.32 V off, where 0.25 was allowed and predicting no change gives 0.44. That supports a large change's direction, and not its size. The other quantities are unchecked. Measured with Dy alone, in other stacks: about −0.25 V from a 1 nm cap, of which an unknown share reached the interface (Van Elshocht et al., Journal of Vacuum Science and Technology B 27, 209, 2009). Measured with Sc alone, in other stacks: −0.05 V for a whole film of its oxide, with fixed charge taken out (Adachi et al., ECS Transactions 11(4), 157, 2007).", "limits": "There is no silicon channel, gate metal or fixed charge, and the layer was put at the interface by hand. The potentials have no explicit long-range electrostatics. PET-MAD's energies favour large dipoles more than r²SCAN's do, so it probably exaggerates differences between layers. The slab's free faces can set its gap. The melt's height is fixed by an assumed volume for each oxide, which the added thickness mostly repeats.", "note": "This is one small glass. Its step scatters from glass to glass by 0.6 to 1.2 V, depending on the layer, so only the mean of many is a prediction. A state's shares are as our DFT code divides it among the atoms, and another division would give other shares.", "caution": "Some of these results are doubtful; see the notes after them.", "zero_of_the_shifts": "The blank only adds HfO₂ to HfO₂, which should shift nothing, yet its vacuum step lies 0.26 ± 0.05 V from that of the stack with no layer, for an unknown cause. So the zero of these shifts is unsure by about that much, and those from the blank were mostly more negative than the measured ones.", "threshold_shift_of_all_cells_V": {"mean": -0.432, "standard_error": 0.078, "cells": 127, "mean_from_the_stack_with_no_layer": -0.169}, "r2SCAN": {"vacuum_step_hafnia_less_silica_eV": -1.241, "slab_gap_eV": 4.178, "highest_filled_state_shares": {"Si": 0.02, "O": 0.95, "Hf": 0.0, "Sc": 0.0, "Dy": 0.02}, "lowest_empty_state_shares": {"Si": 0.01, "O": 0.44, "Hf": 0.29, "Sc": 0.03, "Dy": 0.24}, "threshold_shift_V": -0.287, "largest_force_left_eV_per_angstrom": 0.064, "dopants": {"Dy": {"effective_coordination_number": 5.06, "oxygen_bond_angstrom": 2.254, "share_of_its_oxygens_on_Si": 0.52, "share_of_its_oxygens_on_Hf": 0.52}, "Sc": {"effective_coordination_number": 4.53, "oxygen_bond_angstrom": 2.064, "share_of_its_oxygens_on_Si": 0.1, "share_of_its_oxygens_on_Hf": 0.9}}, "Si_O_Si_bridges": 42, "oxygens_on_one_Si": 12, "O_O_bonds": 0}, "structure_from_the_learned_potentials": {"cell_angstrom": [10.5, 10.5, 29.0], "elements": "Si O O O O O O O O O Si O Si O O Si Si Si O O O O Si O O O O O Si O O Si O O O Si Si O O O O O O O O Si O Si O O Si Si Si O Si Si Si Si O O Si O O Si O O O Si O O Si O O O Hf Hf Hf O O Hf Hf O O O O Hf O O O Hf O O Hf O O O Hf O O Hf Hf Hf O Hf O O O O Hf O Hf O O O Hf Hf O O O O Hf O Hf O Hf O O O O Hf O O O O O O O Hf O O O O Hf Hf Sc O O O O Dy Sc O O O O Dy O O O Dy O Dy Dy Dy", "tags": "10111111100010110000100100100100111111000100100010111111100011001100011121121111111122221112121212122121122122222111212221212212122211211121122211111111111111111111", "positions_angstrom": [[7.316, 4.788, 12.932], [1.604, 3.578, 8.576], [8.78, 1.65, 9.726], [0.164, 3.104, 10.73], [8.366, 6.025, 12.895], [8.22, 9.627, 9.69], [4.165, 3.639, 12.828], [4.608, 5.41, 10.665], [5.044, 9.531, 10.692], [5.848, 6.997, 8.939], [1.526, 3.075, 7.043], [8.261, 9.441, 5.312], [10.168, 1.577, 10.563], [1.726, 1.472, 6.978], [8.79, 8.429, 11.946], [9.022, 8.389, 10.317], [8.939, 3.014, 5.958], [4.393, 4.19, 6.985], [9.164, 0.213, 7.435], [5.529, 4.785, 5.927], [3.908, 1.03, 12.092], [5.599, 0.946, 6.141], [9.341, 0.075, 5.818], [1.392, 0.192, 14.645], [7.541, 5.536, 7.496], [2.897, 3.779, 6.38], [1.046, 5.336, 13.616], [0.413, 10.182, 5.556], [8.28, 0.438, 8.756], [1.182, 7.735, 12.472], [4.138, 5.215, 8.218], [7.196, 8.347, 5.944], [1.549, 5.341, 10.925], [6.385, 0.399, 12.476], [0.621, 0.714, 9.593], [1.905, 1.704, 14.734], [1.156, 9.714, 9.366], [5.797, 5.552, 13.051], [1.435, 9.415, 7.796], [3.192, 10.084, 5.907], [8.231, 4.339, 5.255], [9.889, 0.83, 11.974], [5.116, 2.912, 7.681], [6.744, 0.899, 8.47], [8.43, 7.008, 9.682], [7.1, 5.345, 5.937], [7.702, 2.66, 6.982], [7.386, 6.855, 8.44], [2.584, 9.791, 10.084], [7.171, 6.848, 5.257], [1.51, 3.845, 10.208], [4.472, 6.306, 9.324], [3.169, 2.423, 12.227], [7.393, 3.691, 11.807], [4.003, 9.259, 9.505], [8.291, 7.596, 13.298], [4.953, 10.258, 12.186], [1.708, 10.411, 6.539], [7.702, 8.119, 7.474], [9.097, 1.572, 5.166], [4.448, 5.146, 12.229], [3.333, 6.225, 12.735], [4.488, 10.1, 8.136], [6.295, 1.896, 7.279], [0.098, 8.642, 9.986], [1.87, 2.335, 13.188], [5.653, 8.899, 5.962], [4.717, 10.113, 6.527], [10.487, 3.394, 6.469], [2.778, 3.007, 10.776], [1.641, 6.206, 12.398], [3.582, 7.657, 9.33], [4.753, 5.985, 23.833], [1.347, 0.492, 18.165], [7.686, 7.659, 19.721], [6.192, 9.488, 22.307], [7.75, 0.961, 16.332], [3.614, 5.985, 19.065], [3.438, 2.095, 15.169], [7.996, 0.738, 19.746], [10.498, 9.442, 18.625], [4.301, 3.946, 17.365], [1.234, 2.559, 20.043], [6.559, 5.967, 20.282], [2.312, 5.987, 23.782], [0.942, 2.487, 22.301], [10.004, 9.487, 23.833], [5.077, 0.738, 22.015], [3.75, 9.247, 19.432], [5.308, 2.476, 18.371], [6.42, 5.886, 16.027], [10.326, 7.737, 22.019], [5.371, 9.486, 18.094], [5.078, 7.736, 22.02], [4.203, 0.748, 18.051], [10.328, 4.238, 22.017], [4.826, 6.096, 17.389], [2.312, 2.488, 23.775], [8.999, 5.845, 19.666], [8.858, 4.236, 23.41], [6.195, 2.487, 22.312], [7.763, 4.213, 19.828], [10.004, 5.986, 23.833], [7.787, 4.285, 16.282], [6.238, 2.476, 16.206], [5.078, 4.236, 22.019], [2.353, 0.735, 21.82], [1.16, 4.485, 17.957], [0.943, 5.988, 22.307], [2.312, 9.491, 23.78], [3.605, 4.235, 23.407], [7.563, 2.49, 23.789], [7.606, 4.232, 21.826], [8.516, 0.706, 14.59], [2.433, 4.235, 19.653], [10.442, 6.157, 18.366], [7.605, 0.742, 21.826], [9.06, 9.497, 20.051], [7.604, 7.737, 21.825], [4.753, 9.486, 23.831], [3.606, 0.735, 23.405], [6.421, 2.542, 20.188], [6.192, 5.986, 22.309], [8.855, 2.7, 16.715], [3.607, 7.735, 23.408], [7.562, 9.49, 23.78], [9.108, 7.881, 18.056], [2.355, 4.238, 21.821], [6.48, 9.435, 20.002], [8.857, 7.736, 23.409], [10.006, 2.486, 23.83], [10.326, 0.736, 22.015], [6.785, 4.222, 18.106], [8.969, 2.547, 19.566], [4.753, 2.484, 23.834], [9.205, 0.372, 17.84], [6.374, 7.519, 18.19], [2.748, 0.629, 19.577], [7.563, 5.988, 23.782], [1.278, 9.496, 20.215], [9.418, 5.518, 16.637], [2.355, 7.736, 21.825], [0.942, 9.487, 22.305], [8.858, 0.736, 23.41], [4.658, 3.527, 15.394], [6.67, 0.86, 18.273], [4.44, 7.985, 16.693], [6.763, 9.632, 16.484], [3.652, 5.548, 15.573], [7.914, 1.73, 12.768], [2.547, 7.674, 19.746], [1.165, 7.752, 18.177], [6.883, 7.877, 14.032], [9.353, 8.092, 14.443], [1.183, 5.925, 20.164], [7.778, 7.746, 16.2], [1.026, 2.682, 15.73], [7.517, 3.909, 14.308], [3.722, 2.618, 19.677], [0.13, 2.309, 17.925], [4.388, 9.201, 13.257], [4.716, 7.497, 14.396], [1.484, 4.797, 15.571], [0.192, 9.528, 13.31]]}, "structure_after_r2SCAN": {"cell_angstrom": [10.5, 10.5, 29.0], "elements": "Si O O O O O O O O O Si O Si O O Si Si Si O O O O Si O O O O O Si O O Si O O O Si Si O O O O O O O O Si O Si O O Si Si Si O Si Si Si Si O O Si O O Si O O O Si O O Si O O O Hf Hf Hf O O Hf Hf O O O O Hf O O O Hf O O Hf O O O Hf O O Hf Hf Hf O Hf O O O O Hf O Hf O O O Hf Hf O O O O Hf O Hf O Hf O O O O Hf O O O O O O O Hf O O O O Hf Hf Sc O O O O Dy Sc O O O O Dy O O O Dy O Dy Dy Dy", "tags": "10111111100010110000100100100100111111000100100010111111100011001100011121121111111122221112121212122121122122222111212221212212122211211121122211111111111111111111", "positions_angstrom": [[7.482, 4.573, 12.708], [1.604, 3.578, 8.576], [8.844, 1.622, 9.724], [0.244, 3.075, 10.75], [8.503, 5.831, 12.588], [8.236, 9.615, 9.676], [4.266, 3.511, 12.728], [4.717, 5.348, 10.626], [5.161, 9.4, 10.614], [5.848, 6.997, 8.939], [1.526, 3.075, 7.043], [8.261, 9.441, 5.312], [10.272, 1.554, 10.498], [1.726, 1.472, 6.978], [8.863, 8.345, 11.878], [9.07, 8.378, 10.258], [8.939, 3.014, 5.958], [4.393, 4.19, 6.985], [9.164, 0.213, 7.435], [5.529, 4.785, 5.927], [4.155, 0.955, 11.882], [5.599, 0.946, 6.141], [9.341, 0.075, 5.818], [1.68, -0.112, 14.519], [7.541, 5.536, 7.496], [2.897, 3.779, 6.38], [1.242, 5.155, 13.514], [0.413, 10.182, 5.556], [8.28, 0.438, 8.756], [1.286, 7.626, 12.417], [4.138, 5.215, 8.218], [7.196, 8.347, 5.944], [1.705, 5.292, 10.869], [6.576, 0.238, 12.416], [0.726, 0.746, 9.501], [2.266, 1.369, 14.576], [1.217, 9.72, 9.361], [5.973, 5.312, 12.975], [1.435, 9.415, 7.796], [3.192, 10.084, 5.907], [8.231, 4.339, 5.255], [10.05, 0.73, 11.867], [5.116, 2.912, 7.681], [6.744, 0.899, 8.47], [8.48, 6.992, 9.635], [7.1, 5.345, 5.937], [7.702, 2.66, 6.982], [7.386, 6.855, 8.44], [2.639, 9.765, 10.095], [7.171, 6.848, 5.257], [1.587, 3.799, 10.193], [4.486, 6.285, 9.325], [3.329, 2.281, 12.078], [7.432, 3.462, 11.597], [4.04, 9.214, 9.485], [8.45, 7.363, 13.133], [5.13, 10.15, 12.089], [1.708, 10.411, 6.539], [7.702, 8.119, 7.474], [9.097, 1.572, 5.166], [4.582, 5.024, 12.177], [3.498, 6.131, 12.701], [4.488, 10.1, 8.136], [6.295, 1.896, 7.279], [0.142, 8.663, 9.966], [2.077, 2.073, 13.077], [5.653, 8.899, 5.962], [4.717, 10.113, 6.527], [10.487, 3.394, 6.469], [2.856, 2.911, 10.679], [1.784, 6.123, 12.351], [3.576, 7.62, 9.325], [5.228, 5.569, 23.567], [1.766, 0.084, 17.905], [8.104, 7.235, 19.458], [6.667, 9.072, 22.04], [8.158, 0.542, 16.066], [4.03, 5.576, 18.814], [3.83, 1.723, 14.903], [8.432, 0.328, 19.474], [10.921, 9.034, 18.357], [4.769, 3.558, 17.084], [1.711, 2.12, 19.772], [7.002, 5.533, 20.003], [2.787, 5.571, 23.516], [1.417, 2.071, 22.035], [10.479, 9.07, 23.567], [5.552, 0.322, 21.749], [4.182, 8.868, 19.202], [5.75, 2.09, 18.123], [6.827, 5.434, 15.884], [10.801, 7.321, 21.752], [5.783, 9.113, 17.871], [5.553, 7.32, 21.754], [4.627, 0.37, 17.809], [10.803, 3.822, 21.751], [5.17, 5.723, 17.108], [2.787, 2.071, 23.508], [9.439, 5.427, 19.424], [9.333, 3.819, 23.144], [6.67, 2.07, 22.045], [8.223, 3.789, 19.57], [10.479, 5.57, 23.567], [8.236, 3.866, 16.026], [6.677, 2.062, 15.828], [5.552, 3.819, 21.753], [2.828, 0.318, 21.553], [1.584, 4.086, 17.745], [1.418, 5.572, 22.041], [2.787, 9.074, 23.514], [4.08, 3.818, 23.141], [8.038, 2.073, 23.523], [8.081, 3.816, 21.56], [8.939, 0.244, 14.311], [2.874, 3.842, 19.406], [10.873, 5.754, 18.133], [8.08, 0.326, 21.56], [9.511, 9.1, 19.792], [8.079, 7.32, 21.559], [5.228, 9.07, 23.564], [4.081, 0.319, 23.139], [6.877, 2.124, 19.938], [6.667, 5.569, 22.043], [9.286, 2.256, 16.388], [4.082, 7.319, 23.142], [8.037, 9.074, 23.514], [9.505, 7.454, 17.817], [2.83, 3.822, 21.554], [6.938, 9.057, 19.738], [9.332, 7.32, 23.143], [10.481, 2.069, 23.564], [10.801, 0.32, 21.749], [7.287, 3.687, 17.84], [9.425, 2.135, 19.298], [5.228, 2.068, 23.567], [9.621, -0.039, 17.569], [6.745, 7.129, 17.97], [3.16, 0.259, 19.313], [8.038, 5.572, 23.516], [1.716, 9.078, 19.94], [9.886, 5.065, 16.4], [2.83, 7.32, 21.558], [1.417, 9.071, 22.039], [9.333, 0.32, 23.143], [5.063, 3.159, 15.127], [7.101, 0.495, 17.998], [4.81, 7.664, 16.485], [7.166, 9.233, 16.269], [3.971, 5.241, 15.414], [8.107, 1.569, 12.637], [2.977, 7.292, 19.48], [1.586, 7.348, 17.893], [7.053, 7.589, 13.899], [9.534, 7.75, 14.29], [1.626, 5.541, 19.908], [8.092, 7.316, 16.013], [1.453, 2.349, 15.608], [7.877, 3.659, 14.031], [4.186, 2.256, 19.416], [0.548, 1.902, 17.677], [4.553, 9.13, 13.181], [4.904, 7.382, 14.24], [1.824, 4.47, 15.384], [0.216, 9.446, 13.273]]}, "notes_on_the_results": {"known_limit": "Where our DFT code holds a lanthanide's 4f shell in the core, it uses pslibrary's PAW files with an added f projector. That projector was set by agreement with VASP, so a repeat in VASP isn't wholly independent. "}, "run_times": ["melt and quench of 2 cells with the learned potential PET-MAD, 64 runs (164 atoms): 2,870 to 5,125 s each on 4 vCPUs (AMD EPYC).", "r²SCAN relaxation in our DFT code, 128 runs (164 atoms): 122 to 1,159 s each on 16 vCPUs (AMD EPYC, Intel Xeon).", "HSE06 single point in our DFT code, 4 runs (164 atoms): 461 to 818 s each on 16 vCPUs (AMD EPYC, Intel Xeon)."]}